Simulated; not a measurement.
{"material": "amorphous Hf₄₁Zr₃₅Al₂₄ oxynitride with 10% N", "family": "amorphous high-κ oxides", "design": {"base": "Hf", "second": "Al", "second_percent": 24, "third": "Zr", "third_percent": 35, "fourth": null, "fourth_percent": 0, "nitrogen": 10}, "nominal_atomic_percent": {"Al": 8.6, "Hf": 14.69, "N": 6.42, "O": 57.75, "Zr": 12.54}, "method": "One cell of this glass, which learned potentials quenched from the melt and DFT then relaxed. One cell's values scatter about the glass's. Springs kept the hot anions from pairing. So fast a quench leaves more disorder than a real glass has, and the composition may really crystallise or unmix. VASP then calculated the cells in r²SCAN+rVV10 at one k-point, without spin. A cell counts as relaxed if no force is over 0.15 eV/Å. A learned potential proposes how the ions follow a strain or a field, and directions in which it slides are pinned. That can leave one cell's modulus a fifth too high. The moduli are Voigt's averages, an upper bound. Neighbours are counted within 1.32 times the cation's usual distance to its three nearest anions, and their means are over the cations. The mean bond length averages each kind of bond's median. The formation energy is from the elements' crystals and molecules, whose runs had their own cutoff and k-meshes, with no correction. The electrons' responses are plain r²SCAN's. The spectrum is of independent electrons on a finer mesh, with the empty bands raised by HSE06's shift. Tauc's line is fitted where α is 30,000 to 200,000 per cm, and no gap is given where it ends well below the cells' lowest transitions. The index is at 633 nm, from ε∞ in a finite field, with that spectrum's dispersion.", "check_against_measurements": {"summary": "Against measurements on dense films and bulk glasses of oxides and oxynitrides, this method's mean error, and its root-mean-square error in a change, were: density 1% low and 5% (45 cases); Young's modulus 18% low and 21% (29 cases); index 1% high and 3% (34 cases); dielectric constant κ 3% low and 37% (76 cases); Tauc gap 13% low and 23% (31 cases, and 1 with no value). Over amorphous materials of all sorts, they were 1% high and 2% for 50 bond lengths, and 1% high and 13% for 53 coordination numbers. No formation energy or thermal conductivity was compared.", "properties": {"density": {"bar": "met", "least_change_taken_as_resolved": "12%"}, "Young's modulus": {"bar": "missed, with an error in a change of 21% (23% among films), against a bar of 11% and 64% for predicting no change", "least_change_taken_as_resolved": "26%"}, "refractive index": {"bar": "missed, with an error in a change of 4.1% among films, against a bar of 3.5% and 19% for predicting no change", "least_change_taken_as_resolved": "7%"}, "dielectric constant κ": {"bar": "missed, with an error in a change of 37% (45% among films), against a bar of 15% and 90% for predicting no change", "least_change_taken_as_resolved": "57%"}, "Tauc gap": {"bar": "missed, with an error in a change of 23%, against a bar of 9% and 39% for predicting no change", "least_change_taken_as_resolved": "26%"}, "mean bond length": {"bar": "missed, with an error in a change of 2.7% among films, against a bar of 2% and 22% for predicting no change", "least_change_taken_as_resolved": "4%"}, "mean coordination number": {"bar": "missed, with an error in a change of 13% (15% among films), against a bar of 10% and 69% for predicting no change", "least_change_taken_as_resolved": "17%"}}}, "known_limit": "In the comparison with measurements, five of nine films with much La or Zr had a calculated κ of 1.6 to 1.8 times the measured one, though two of LaLuO₃ had a third too little. So a rise in κ that comes from adding either may not be real.", "atoms_in_the_cell": {"Al": 8, "Hf": 15, "N": 6, "O": 57, "Zr": 12}, "density_g_per_cm3": 6.851, "youngs_modulus_gpa": 132.394, "mean_coordination": 5.914, "mean_bond_length_angstrom": 2.074, "formation_energy_ev_per_atom": -3.371, "static_dielectric_constant": 18.337, "refractive_index": 2.11, "tauc_gap_ev": 4.292, "bulk_modulus_gpa": 116.856, "shear_modulus_gpa": 50.487, "electronic_dielectric_constant": 4.294, "hse06_gap_between_levels_at_gamma_ev": 4.166, "failures": [], "structure_from_the_learned_potential": {"cubic_cell_side_angstrom": 10.663, "positions_angstrom": {"Al": [[2.176, 6.095, 1.479], [10.065, 0.983, 0.092], [2.167, 10.595, 5.57], [2.748, 8.643, 3.28], [0.6, 8.289, 7.157], [6.87, 0.039, 1.058], [8.289, 0.285, 8.752], [10.65, 8.885, 4.272]], "Hf": [[1.691, 6.059, 4.866], [3.832, 7.974, 6.833], [9.056, 7.744, 9.286], [8.563, 2.992, 2.39], [9.757, 5.027, 7.432], [0.224, 4.503, 10.376], [5.726, 5.788, 8.437], [8.013, 0.214, 3.855], [1.206, 8.49, 0.076], [2.818, 3.317, 2.695], [5.517, 0.074, 6.189], [5.752, 2.618, 8.576], [8.417, 7.922, 1.931], [1.069, 0.636, 2.376], [2.655, 4.969, 7.575]], "N": [[0.079, 4.979, 5.602], [2.676, 4.209, 5.705], [0.956, 4.071, 8.438], [1.51, 9.91, 3.898], [9.403, 5.682, 9.464], [4.436, 5.959, 6.829]], "O": [[6.563, 1.454, 5.024], [5.798, 5.773, 10.545], [8.224, 0.385, 10.57], [5.654, 9.884, 0.043], [4.357, 8.814, 2.608], [0.337, 8.533, 8.897], [1.247, 6.38, 10.638], [7.307, 1.429, 7.862], [7.028, 9.488, 2.448], [7.467, 9.912, 5.514], [10.154, 9.097, 5.934], [3.884, 6.43, 1.282], [4.5, 7.308, 9.031], [10.143, 3.913, 3.368], [1.787, 7.839, 2.009], [6.954, 4.017, 1.551], [1.541, 2.137, 3.711], [2.463, 1.192, 9.035], [5.224, 5.949, 4.008], [1.826, 6.8, 6.993], [5.96, 3.61, 6.707], [9.72, 7.112, 7.223], [7.208, 6.981, 7.909], [4.806, 9.526, 7.793], [7.003, 4.168, 9.111], [9.949, 1.445, 1.872], [9.973, 0.748, 8.903], [0.098, 7.116, 4.123], [9.826, 8.242, 0.521], [6.374, 6.993, 2.031], [4.67, 1.307, 7.523], [4.836, 1.696, 10.137], [2.279, 5.289, 3.115], [7.668, 3.915, 4.07], [3.125, 9.082, 10.351], [0.664, 10.411, 0.594], [8.231, 9.318, 8.163], [8.19, 4.997, 6.201], [1.267, 1.347, 6.259], [2.103, 9.302, 6.826], [4.015, 3.976, 8.83], [4.16, 3.664, 1.108], [7.274, 1.32, 2.269], [3.071, 7.652, 4.751], [0.6, 2.369, 10.315], [7.894, 7.368, 4.389], [9.194, 1.744, 4.51], [9.22, 3.709, 0.582], [2.624, 1.581, 1.487], [3.885, 10.629, 5.181], [9.681, 2.88, 6.896], [7.534, 7.6, 0.005], [5.579, 8.385, 5.756], [8.862, 6.002, 2.139], [4.584, 3.536, 3.536], [9.441, 9.493, 3.16], [1.821, 4.21, 0.987]], "Zr": [[7.806, 5.238, 0.126], [5.699, 7.899, 3.753], [0.298, 2.97, 5.095], [8.009, 8.14, 6.37], [0.722, 1.934, 8.168], [5.076, 7.785, 0.31], [5.316, 5.037, 2.054], [7.762, 2.871, 5.866], [2.946, 2.752, 10.4], [4.744, 4.48, 5.35], [9.112, 5.543, 4.267], [4.102, 10.571, 9.337]]}}, "structure_relaxed_by_dft": {"cubic_cell_side_angstrom": 10.65, "positions_angstrom": {"Al": [[2.169, 6.085, 1.488], [10.048, 0.978, 0.095], [2.179, 10.581, 5.577], [2.752, 8.641, 3.278], [0.607, 8.276, 7.153], [6.839, 0.047, 1.062], [8.269, 0.284, 8.748], [10.634, 8.882, 4.268]], "Hf": [[1.695, 6.067, 4.861], [3.847, 7.962, 6.844], [9.049, 7.743, 9.28], [8.546, 2.995, 2.375], [9.73, 5.026, 7.432], [0.221, 4.495, 10.375], [5.746, 5.753, 8.391], [8.002, 0.231, 3.846], [1.2, 8.478, 0.086], [2.81, 3.304, 2.68], [5.535, 0.064, 6.193], [5.742, 2.61, 8.577], [8.4, 7.918, 1.932], [1.056, 0.634, 2.381], [2.652, 4.96, 7.572]], "N": [[0.063, 4.982, 5.589], [2.647, 4.195, 5.7], [0.954, 4.07, 8.435], [1.514, 9.903, 3.908], [9.395, 5.682, 9.458], [4.423, 5.937, 6.797]], "O": [[6.552, 1.461, 5.016], [5.786, 5.772, 10.496], [8.202, 0.385, 10.563], [5.648, 9.857, 0.036], [4.351, 8.802, 2.585], [0.354, 8.513, 8.892], [1.223, 6.37, 10.648], [7.294, 1.419, 7.842], [7.009, 9.488, 2.459], [7.475, 9.912, 5.508], [10.15, 9.089, 5.935], [3.874, 6.407, 1.268], [4.477, 7.271, 8.966], [10.128, 3.908, 3.36], [1.793, 7.829, 2.014], [6.941, 4.024, 1.548], [1.528, 2.132, 3.695], [2.456, 1.18, 9.027], [5.222, 5.939, 3.999], [1.824, 6.791, 6.978], [5.949, 3.614, 6.719], [9.715, 7.106, 7.222], [7.213, 6.978, 7.913], [4.832, 9.505, 7.793], [7.01, 4.15, 9.091], [9.922, 1.446, 1.87], [9.952, 0.74, 8.899], [0.105, 7.118, 4.118], [9.816, 8.246, 0.53], [6.363, 6.982, 2.013], [4.668, 1.292, 7.529], [4.838, 1.685, 10.14], [2.267, 5.275, 3.114], [7.663, 3.917, 4.068], [3.137, 9.042, 10.333], [0.668, 10.398, 0.596], [8.217, 9.31, 8.149], [8.158, 5.011, 6.197], [1.27, 1.339, 6.254], [2.116, 9.287, 6.833], [4.01, 3.945, 8.814], [4.159, 3.658, 1.096], [7.249, 1.332, 2.263], [3.082, 7.646, 4.742], [0.592, 2.364, 10.305], [7.894, 7.375, 4.36], [9.186, 1.747, 4.515], [9.201, 3.7, 0.576], [2.613, 1.573, 1.48], [3.897, 10.606, 5.189], [9.665, 2.884, 6.902], [7.531, 7.586, 0.008], [5.6, 8.364, 5.757], [8.861, 5.999, 2.122], [4.572, 3.528, 3.521], [9.434, 9.499, 3.156], [1.83, 4.205, 0.984]], "Zr": [[7.792, 5.246, 0.126], [5.693, 7.894, 3.741], [0.307, 2.974, 5.092], [8.005, 8.14, 6.363], [0.712, 1.928, 8.163], [5.045, 7.772, 0.276], [5.299, 5.032, 2.048], [7.75, 2.875, 5.867], [2.946, 2.743, 10.385], [4.733, 4.465, 5.334], [9.095, 5.544, 4.254], [4.094, 10.558, 9.319]]}}, "run_times": ["melt and quench on the learned potential PET-MAD-S 1.6 (with VASP's single points, to correct its pressure), 6 runs (98 to 103 atoms): 3,994 to 7,244 s each on 4 vCPUs (AMD EPYC, Intel Xeon).", "r²SCAN+rVV10 relaxation in VASP, 6 runs (98 to 103 atoms): 337 to 1,197 s each on 16 vCPUs (AMD EPYC, Intel Xeon).", "r²SCAN response to a field in VASP, 4 runs (98 to 103 atoms): 840 to 2,332 s each on 16 vCPUs (AMD EPYC, Intel Xeon).", "r²SCAN+rVV10 force constants in VASP, 4 runs (98 to 103 atoms): 697 to 1,051 s each on 16 vCPUs (AMD EPYC, Intel Xeon).", "r²SCAN+rVV10 elastic constants in VASP, 6 runs (98 to 103 atoms): 645 to 1,458 s each on 16 vCPUs (AMD EPYC, Intel Xeon).", "HSE06 levels in VASP, 4 runs (98 to 103 atoms): 129 to 320 s each on 16 vCPUs (AMD EPYC).", "r²SCAN optical spectrum in VASP, 4 runs (98 to 103 atoms): 405 to 965 s each on 16 vCPUs (AMD EPYC, Intel Xeon)."]}